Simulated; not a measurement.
{"material": "amorphous Sn₀.₉Zr₀.₁O₂ on AlGaAs₂", "family": "amorphous insulators on silicon, germanium and other cubic channels", "design": {"channel": "AlGaAs2", "host": "Sn", "guest": "Zr", "share": 0.1, "nitrogen": 0}, "what": "one periodic stack of amorphous Sn₀.₉Zr₀.₁O₂ and AlGaAs₂(001), with two interfaces", "formula": "Al24Ga24Sn41Zr5As40O104", "method": "A stack is periodic, with two abrupt interfaces on AlGaAs₂(001), and has no native oxide, interlayer, hydrogen or fixed charge. Both of the channel's faces end in Al and Ga. The insulator has just enough extra anions to take the electrons of the faces' cut bonds. The channel is an unstrained, ordered cell of eight atoms, and not a random alloy. The insulator was melted and quenched between the faces by the learned potential PET-MAD, with every mass set to 25 u, under restraints that keep the channel whole, its back bonds free of anions, the anions apart and the film unpolarised. Then r²SCAN relaxed it for up to about eight steps at one k-point, with the channel's inner planes held, and lined up the two sides by the potentials at their atoms. The insulator's edges are medians over 6 cells of the glass alone, which PET-MAD quenched and r²SCAN relaxed. They are from PBE0 with 1/ε∞ of exact exchange, in one snapshot of PET-MAD's zero-point and 300 K vibrations. The channel's edges are HSE06's at r²SCAN's lattice, with the valence edge raised as spin–orbit coupling raises r²SCAN's. The code is our DFT code, but for the channel's lattice and spin–orbit shift and the glass's ε∞, which are VASP's.", "check_against_measurements": {"summary": "This method failed its check, against internal photoemission from one group on 12 channels and photoemission from seven groups on silicon. Between channels, a change in the insulator's conduction edge over the channel's valence edge was 0.68 eV off (root mean square), where 0.5 was allowed and predicting no change gives 0.70. A change of insulator was 0.69 eV off for electrons, against 0.64, and 0.87 for holes, against 0.92. Without silica, both were about twice as far off as predicting no change. Against internal photoemission, the conduction edges of insulators other than silica lay 0.5 eV too low on silicon, on average, and 0.5 eV too high on germanium. Barriers for holes were 0.7 eV too high on average, and Al₂O₃'s and HfO₂'s on silicon 0.9 to 2.3 eV too high. Nine of the alloy channels weren't compared, SiGe among them. The channel's gap, which the barrier for electrons subtracts, is unchecked, as are the density, the permittivity and the bonds.", "properties": {}}, "caveats": ["The potential feels no long-range field, and it sets where the ions near the interface end up, and so the interface's dipole. Melting eight pairs again in r²SCAN moved their mean barriers by up to 0.7 eV, and the standard errors leave that out.", "A stack has a gap if r²SCAN gives it over 0.3 eV at its one k-point. The others are averaged in, and the mean is unsound if they are the majority.", "By our own rule, a cell is partly crystallised if its cations' strongest Bragg peak is over half a perfect crystal's. Glassy ones have 0.15 to 0.4 of it, and some lie between.", "The hybrid's gaps of these glasses can miss those of real films by about 2 eV either way. Silica's is 9.9 eV against a measured 8.9 (Afanas'ev and Stesmans, 2000)."], "this_stack": {"electron_barrier_ev": null, "hole_barrier_ev": null, "r2scan_gap_at_one_k_point_ev": 0.136}, "mean_of_all_stacks": {"electron_barrier_ev": null, "hole_barrier_ev": null, "percent_with_a_gap": 0.0}, "partly_crystallised": false, "strongest_bragg_peak_of_the_cations": 0.222, "mean_atom_of_the_channel_faces": {"bonds_to_insulator_anions": 2.312, "bonds_to_insulator_cations": 0.188, "bonds_along_the_face": 0.0, "share_with_under_four_bonds": 0.0}, "largest_force_left_ev_angstrom": 0.081, "quench_ps": 13.8, "structure_from_learned_potential": {"lattice_angstrom": [[11.347, 0.0, 0.0], [0.0, 11.347, 0.0], [0.0, 0.0, 32.283]], "sites_fractional": [["Al", 0.9607, 0.9346, 0.4504], ["Ga", 0.2659, 0.2562, 0.431], ["Al", 0.0251, 0.5251, 0.4378], ["Ga", 0.243, 0.7117, 0.4384], ["Al", 0.5516, 0.9872, 0.4668], ["Ga", 0.7158, 0.2336, 0.448], ["Al", 0.4745, 0.4585, 0.4425], ["Ga", 0.7398, 0.7423, 0.4268], ["As", 0.1228, 0.3753, 0.3933], ["As", 0.3821, 0.1133, 0.392], ["As", 0.1249, 0.8692, 0.4007], ["As", 0.3813, 0.6078, 0.3946], ["As", 0.6237, 0.3689, 0.3964], ["As", 0.877, 0.1162, 0.4066], ["As", 0.6093, 0.8895, 0.3961], ["As", 0.8798, 0.6211, 0.3897], ["Al", 0.9942, 0.2415, 0.3555], ["Ga", 0.2457, 0.9967, 0.3536], ["Al", 0.0038, 0.7534, 0.3515], ["Ga", 0.2483, 0.4965, 0.3506], ["Al", 0.4995, 0.2472, 0.3516], ["Ga", 0.75, 0.0052, 0.3556], ["Al", 0.4986, 0.7497, 0.3534], ["Ga", 0.7486, 0.4946, 0.3522], ["As", 0.1246, 0.125, 0.3076], ["As", 0.3754, 0.375, 0.3076], ["As", 0.1246, 0.625, 0.3076], ["As", 0.3754, 0.875, 0.3076], ["As", 0.6246, 0.125, 0.3076], ["As", 0.8754, 0.375, 0.3076], ["As", 0.6246, 0.625, 0.3076], ["As", 0.8754, 0.875, 0.3076], ["Al", 0.0, 0.0, 0.2636], ["Ga", 0.25, 0.25, 0.2636], ["Al", 0.0, 0.5, 0.2636], ["Ga", 0.25, 0.75, 0.2636], ["Al", 0.5, 0.0, 0.2636], ["Ga", 0.75, 0.25, 0.2636], ["Al", 0.5, 0.5, 0.2636], ["Ga", 0.75, 0.75, 0.2636], ["As", 0.1246, 0.375, 0.2197], ["As", 0.3754, 0.125, 0.2197], ["As", 0.1246, 0.875, 0.2197], ["As", 0.3754, 0.625, 0.2197], ["As", 0.6246, 0.375, 0.2197], ["As", 0.8754, 0.125, 0.2197], ["As", 0.6246, 0.875, 0.2197], ["As", 0.8754, 0.625, 0.2197], ["Al", 0.0, 0.25, 0.1757], ["Ga", 0.25, 0.0, 0.1757], ["Al", 0.0, 0.75, 0.1757], ["Ga", 0.25, 0.5, 0.1757], ["Al", 0.5, 0.25, 0.1757], ["Ga", 0.75, 0.0, 0.1757], ["Al", 0.5, 0.75, 0.1757], ["Ga", 0.75, 0.5, 0.1757], ["As", 0.1246, 0.125, 0.1318], ["As", 0.3754, 0.375, 0.1318], ["As", 0.1246, 0.625, 0.1318], ["As", 0.3754, 0.875, 0.1318], ["As", 0.6246, 0.125, 0.1318], ["As", 0.8754, 0.375, 0.1318], ["As", 0.6246, 0.625, 0.1318], ["As", 0.8754, 0.875, 0.1318], ["Al", 0.9934, 0.0082, 0.0871], ["Ga", 0.2408, 0.258, 0.0875], ["Al", 0.9965, 0.507, 0.0864], ["Ga", 0.2476, 0.752, 0.0879], ["Al", 0.5022, 0.0037, 0.084], ["Ga", 0.7464, 0.2491, 0.0859], ["Al", 0.4967, 0.5058, 0.0872], ["Ga", 0.7449, 0.7576, 0.0838], ["As", 0.116, 0.3822, 0.0421], ["As", 0.3766, 0.1457, 0.0458], ["As", 0.1118, 0.8712, 0.0458], ["As", 0.3888, 0.6488, 0.0437], ["As", 0.6119, 0.3735, 0.0434], ["As", 0.8862, 0.1458, 0.0423], ["As", 0.6246, 0.8811, 0.0346], ["As", 0.8786, 0.638, 0.0412], ["Al", 0.9752, 0.3069, 0.9799], ["Ga", 0.2536, 0.9972, 0.0133], ["Al", 0.9749, 0.7811, 0.989], ["Ga", 0.2596, 0.5139, 0.0085], ["Al", 0.4664, 0.2922, 0.9879], ["Ga", 0.7802, 0.0089, 0.9973], ["Al", 0.4802, 0.7818, 0.9781], ["Ga", 0.7569, 0.4891, 0.0047], ["O", 0.0981, 0.7959, 0.9508], ["O", 0.9973, 0.5523, 0.708], ["Sn", 0.9967, 0.1055, 0.657], ["O", 0.3795, 0.9067, 0.9814], ["Sn", 0.0363, 0.5885, 0.6048], ["O", 0.0717, 0.3133, 0.7209], ["O", 0.5041, 0.507, 0.4944], ["O", 0.4137, 0.663, 0.9475], ["O", 0.8887, 0.5057, 0.8504], ["O", 0.8671, 0.004, 0.6309], ["O", 0.5897, 0.8721, 0.8304], ["O", 0.7776, 0.518, 0.7512], ["Sn", 0.1891, 0.3556, 0.7703], ["O", 0.7792, 0.7144, 0.864], ["O", 0.6645, 0.5103, 0.6387], ["O", 0.3665, 0.3639, 0.6609], ["O", 0.4307, 0.1363, 0.8036], ["O", 0.1544, 0.2098, 0.6464], ["Sn", 0.7452, 0.6054, 0.5908], ["O", 0.0667, 0.744, 0.8742], ["Sn", 0.3007, 0.0884, 0.764], ["O", 0.3796, 0.7034, 0.8621], ["Zr", 0.7657, 0.3521, 0.6336], ["O", 0.2257, 0.2368, 0.5691], ["O", 0.273, 0.1045, 0.8839], ["O", 0.7172, 0.3658, 0.8256], ["Sn", 0.2591, 0.0967, 0.6125], ["Sn", 0.8536, 0.1039, 0.9028], ["O", 0.2765, 0.7382, 0.7108], ["O", 0.3265, 0.3909, 0.8099], ["Sn", 0.1957, 0.3628, 0.6765], ["Sn", 0.4861, 0.4849, 0.6379], ["O", 0.9365, 0.2499, 0.6234], ["O", 0.8974, 0.0709, 0.715], ["O", 0.7191, 0.3389, 0.4954], ["O", 0.8117, 0.3091, 0.693], ["O", 0.6693, 0.0651, 0.6852], ["Sn", 0.7199, 0.6762, 0.7314], ["O", 0.3848, 0.3416, 0.4551], ["Sn", 0.874, 0.4297, 0.5217], ["O", 0.5721, 0.3421, 0.9466], ["O", 0.6386, 0.1086, 0.4682], ["O", 0.0834, 0.028, 0.6033], ["Sn", 0.4151, 0.6288, 0.7199], ["O", 0.3901, 0.468, 0.8897], ["Sn", 0.754, 0.1639, 0.7334], ["O", 0.1958, 0.572, 0.9557], ["O", 0.0358, 0.4777, 0.5554], ["Sn", 0.3321, 0.2334, 0.8454], ["O", 0.7372, 0.4317, 0.5665], ["O", 0.7161, 0.0889, 0.789], ["O", 0.9083, 0.9197, 0.7968], ["Sn", 0.1286, 0.8487, 0.6007], ["Sn", 0.5761, 0.1323, 0.6349], ["O", 0.5888, 0.8645, 0.4993], ["Zr", 0.2272, 0.7132, 0.9135], ["O", 0.2587, 0.9221, 0.6377], ["O", 0.1988, 0.3072, 0.8784], ["O", 0.9309, 0.4421, 0.4662], ["Sn", 0.7637, 0.8643, 0.8255], ["Sn", 0.8956, 0.335, 0.8282], ["O", 0.3276, 0.0389, 0.5588], ["O", 0.2051, 0.0726, 0.9618], ["O", 0.8886, 0.711, 0.9416], ["Sn", 0.4885, 0.8402, 0.878], ["O", 0.3605, 0.7552, 0.4801], ["O", 0.1062, 0.0324, 0.6978], ["O", 0.1101, 0.3278, 0.9488], ["O", 0.7226, 0.0934, 0.9484], ["O", 0.1773, 0.9588, 0.7674], ["O", 0.8507, 0.6207, 0.5353], ["Sn", 0.4731, 0.3134, 0.7113], ["O", 0.4472, 0.1645, 0.9552], ["O", 0.747, 0.7137, 0.7904], ["Sn", 0.0048, 0.9528, 0.7478], ["O", 0.3137, 0.2534, 0.7316], ["Sn", 0.7395, 0.9084, 0.657], ["Sn", 0.9028, 0.7945, 0.5235], ["Sn", 0.612, 0.2104, 0.8157], ["Sn", 0.3811, 0.5551, 0.8289], ["Sn", 0.3542, 0.022, 0.932], ["O", 0.046, 0.4262, 0.8006], ["O", 0.2088, 0.1883, 0.4787], ["O", 0.5035, 0.2583, 0.8643], ["Sn", 0.0717, 0.3146, 0.5822], ["O", 0.7102, 0.1665, 0.8713], ["O", 0.5878, 0.2983, 0.6612], ["O", 0.6271, 0.6492, 0.4501], ["O", 0.818, 0.9322, 0.8825], ["O", 0.7048, 0.2088, 0.601], ["O", 0.5593, 0.7267, 0.7225], ["O", 0.3695, 0.9989, 0.7184], ["Sn", 0.9149, 0.4143, 0.7305], ["O", 0.5127, 0.4805, 0.7142], ["O", 0.3203, 0.6206, 0.7751], ["O", 0.4513, 0.7995, 0.5588], ["O", 0.5867, 0.8016, 0.9311], ["O", 0.7815, 0.8993, 0.5496], ["O", 0.4837, 0.452, 0.579], ["O", 0.6295, 0.5635, 0.8888], ["Sn", 0.2318, 0.4315, 0.9199], ["Sn", 0.0396, 0.5929, 0.8401], ["O", 0.1347, 0.7004, 0.6354], ["Sn", 0.966, 0.8534, 0.9091], ["O", 0.7983, 0.8109, 0.703], ["O", 0.4051, 0.6232, 0.657], ["O", 0.9546, 0.1771, 0.9488], ["Sn", 0.3378, 0.1779, 0.5175], ["O", 0.8536, 0.8172, 0.4605], ["O", 0.6282, 0.669, 0.5494], ["Sn", 0.578, 0.3825, 0.5339], ["O", 0.5459, 0.548, 0.8091], ["O", 0.1223, 0.438, 0.6272], ["O", 0.9438, 0.273, 0.5412], ["O", 0.7096, 0.7655, 0.6175], ["O", 0.9565, 0.2219, 0.8682], ["Sn", 0.7239, 0.6854, 0.9227], ["O", 0.0218, 0.0176, 0.8975], ["O", 0.982, 0.7577, 0.5797], ["O", 0.1933, 0.8207, 0.5456], ["O", 0.1228, 0.6243, 0.458], ["O", 0.4082, 0.1347, 0.6407], ["O", 0.1976, 0.1966, 0.8003], ["O", 0.1893, 0.5587, 0.8718], ["O", 0.8735, 0.2783, 0.7692], ["O", 0.0589, 0.6736, 0.7882], ["O", 0.8793, 0.5242, 0.6226], ["O", 0.0654, 0.8142, 0.7148], ["O", 0.3631, 0.4105, 0.9725], ["Zr", 0.7056, 0.5604, 0.8279], ["Sn", 0.3383, 0.8878, 0.5244], ["O", 0.9999, 0.9302, 0.5027], ["O", 0.5042, 0.0137, 0.8982], ["O", 0.5964, 0.2498, 0.7503], ["Sn", 0.5114, 0.5106, 0.9336], ["Sn", 0.8473, 0.0939, 0.5651], ["O", 0.8983, 0.9135, 0.9721], ["Sn", 0.5265, 0.6895, 0.4978], ["Zr", 0.1266, 0.6494, 0.7339], ["Sn", 0.2331, 0.9023, 0.7], ["O", 0.4925, 0.2314, 0.536], ["O", 0.8629, 0.4057, 0.9754], ["O", 0.227, 0.4815, 0.7235], ["O", 0.4044, 0.0147, 0.4856], ["Sn", 0.5861, 0.1758, 0.9159], ["O", 0.6526, 0.5827, 0.969], ["O", 0.6145, 0.9688, 0.6133], ["Sn", 0.6201, 0.8466, 0.5661], ["Zr", 0.1148, 0.1678, 0.9143], ["O", 0.32, 0.867, 0.9032]]}, "structure_after_r2scan": {"lattice_angstrom": [[11.347, 0.0, 0.0], [0.0, 11.347, 0.0], [0.0, 0.0, 32.283]], "sites_fractional": [["Al", 0.9647, 0.9464, 0.4512], ["Ga", 0.2477, 0.2514, 0.4319], ["Al", 0.0232, 0.5295, 0.4393], ["Ga", 0.2448, 0.7068, 0.4424], ["Al", 0.5539, 0.9805, 0.4677], ["Ga", 0.7195, 0.2221, 0.4475], ["Al", 0.465, 0.4376, 0.4448], ["Ga", 0.7512, 0.7436, 0.4257], ["As", 0.1187, 0.3793, 0.3933], ["As", 0.3689, 0.1222, 0.39], ["As", 0.1288, 0.8681, 0.4043], ["As", 0.382, 0.602, 0.3983], ["As", 0.6219, 0.3616, 0.399], ["As", 0.8785, 0.1154, 0.4063], ["As", 0.6108, 0.8863, 0.3969], ["As", 0.8833, 0.6184, 0.3883], ["Al", 0.9938, 0.2419, 0.3548], ["Ga", 0.2439, 0.9903, 0.3535], ["Al", 0.0075, 0.7557, 0.352], ["Ga", 0.2495, 0.497, 0.3508], ["Al", 0.5013, 0.2467, 0.3513], ["Ga", 0.7508, 0.0041, 0.355], ["Al", 0.4968, 0.7458, 0.3541], ["Ga", 0.745, 0.492, 0.3526], ["As", 0.1246, 0.125, 0.3076], ["As", 0.3754, 0.375, 0.3076], ["As", 0.1246, 0.625, 0.3076], ["As", 0.3754, 0.875, 0.3076], ["As", 0.6246, 0.125, 0.3076], ["As", 0.8754, 0.375, 0.3076], ["As", 0.6246, 0.625, 0.3076], ["As", 0.8754, 0.875, 0.3076], ["Al", 0.0, 0.0, 0.2636], ["Ga", 0.25, 0.25, 0.2636], ["Al", 0.0, 0.5, 0.2636], ["Ga", 0.25, 0.75, 0.2636], ["Al", 0.5, 0.0, 0.2636], ["Ga", 0.75, 0.25, 0.2636], ["Al", 0.5, 0.5, 0.2636], ["Ga", 0.75, 0.75, 0.2636], ["As", 0.1246, 0.375, 0.2197], ["As", 0.3754, 0.125, 0.2197], ["As", 0.1246, 0.875, 0.2197], ["As", 0.3754, 0.625, 0.2197], ["As", 0.6246, 0.375, 0.2197], ["As", 0.8754, 0.125, 0.2197], ["As", 0.6246, 0.875, 0.2197], ["As", 0.8754, 0.625, 0.2197], ["Al", 0.0, 0.25, 0.1757], ["Ga", 0.25, 0.0, 0.1757], ["Al", 0.0, 0.75, 0.1757], ["Ga", 0.25, 0.5, 0.1757], ["Al", 0.5, 0.25, 0.1757], ["Ga", 0.75, 0.0, 0.1757], ["Al", 0.5, 0.75, 0.1757], ["Ga", 0.75, 0.5, 0.1757], ["As", 0.1246, 0.125, 0.1318], ["As", 0.3754, 0.375, 0.1318], ["As", 0.1246, 0.625, 0.1318], ["As", 0.3754, 0.875, 0.1318], ["As", 0.6246, 0.125, 0.1318], ["As", 0.8754, 0.375, 0.1318], ["As", 0.6246, 0.625, 0.1318], ["As", 0.8754, 0.875, 0.1318], ["Al", 0.9946, 0.0073, 0.0869], ["Ga", 0.243, 0.2562, 0.0882], ["Al", 0.9993, 0.5043, 0.0865], ["Ga", 0.2488, 0.7506, 0.0885], ["Al", 0.5045, 0.0013, 0.0842], ["Ga", 0.7497, 0.2462, 0.0865], ["Al", 0.4991, 0.5034, 0.0873], ["Ga", 0.7463, 0.7555, 0.0845], ["As", 0.117, 0.3762, 0.0416], ["As", 0.3777, 0.1424, 0.0455], ["As", 0.1124, 0.8675, 0.0458], ["As", 0.3893, 0.6469, 0.0436], ["As", 0.613, 0.3673, 0.0438], ["As", 0.8888, 0.1453, 0.0408], ["As", 0.6267, 0.8773, 0.0341], ["As", 0.8797, 0.6353, 0.0417], ["Al", 0.9763, 0.3012, 0.9805], ["Ga", 0.2548, 0.9928, 0.0138], ["Al", 0.9783, 0.7764, 0.9902], ["Ga", 0.2607, 0.5092, 0.0098], ["Al", 0.468, 0.2824, 0.989], ["Ga", 0.7821, 0.0038, 0.9977], ["Al", 0.4782, 0.775, 0.9805], ["Ga", 0.7604, 0.483, 0.0069], ["O", 0.1022, 0.7895, 0.9513], ["O", 0.0077, 0.5481, 0.7059], ["Sn", 0.9935, 0.1051, 0.6531], ["O", 0.3797, 0.9025, 0.9821], ["Sn", 0.0298, 0.5922, 0.6058], ["O", 0.0728, 0.3123, 0.7207], ["O", 0.5156, 0.491, 0.4937], ["O", 0.4148, 0.6567, 0.9484], ["O", 0.8918, 0.5007, 0.8508], ["O", 0.8769, 0.9886, 0.6317], ["O", 0.5936, 0.867, 0.8313], ["O", 0.7766, 0.5163, 0.7413], ["Sn", 0.192, 0.3522, 0.7704], ["O", 0.7731, 0.7063, 0.8664], ["O", 0.6553, 0.508, 0.6359], ["O", 0.364, 0.3637, 0.6624], ["O", 0.426, 0.1235, 0.8021], ["O", 0.1531, 0.2096, 0.6454], ["Sn", 0.7359, 0.6075, 0.5897], ["O", 0.0673, 0.7353, 0.8752], ["Sn", 0.2956, 0.0831, 0.7621], ["O", 0.3819, 0.6979, 0.8636], ["Zr", 0.7612, 0.3528, 0.6323], ["O", 0.2269, 0.25, 0.5678], ["O", 0.2741, 0.0939, 0.8831], ["O", 0.72, 0.3625, 0.826], ["Sn", 0.2575, 0.1023, 0.6083], ["Sn", 0.856, 0.0976, 0.9018], ["O", 0.2758, 0.7353, 0.7106], ["O", 0.3298, 0.3834, 0.8101], ["Sn", 0.1928, 0.3635, 0.6763], ["Sn", 0.4792, 0.4756, 0.634], ["O", 0.9349, 0.2583, 0.6236], ["O", 0.8973, 0.0744, 0.7151], ["O", 0.7244, 0.3223, 0.4968], ["O", 0.8097, 0.3054, 0.6914], ["O", 0.6707, 0.0713, 0.6849], ["Sn", 0.7138, 0.6759, 0.732], ["O", 0.3688, 0.3274, 0.4618], ["Sn", 0.8709, 0.4211, 0.5211], ["O", 0.5745, 0.3328, 0.9473], ["O", 0.6528, 0.0926, 0.4699], ["O", 0.0782, 0.0354, 0.5973], ["Sn", 0.4114, 0.6239, 0.7223], ["O", 0.3942, 0.4611, 0.8915], ["Sn", 0.754, 0.167, 0.7331], ["O", 0.1988, 0.5648, 0.9557], ["O", 0.022, 0.4795, 0.5571], ["Sn", 0.3322, 0.2217, 0.8443], ["O", 0.738, 0.433, 0.5655], ["O", 0.7224, 0.0931, 0.7888], ["O", 0.9008, 0.9086, 0.7931], ["Sn", 0.1275, 0.8544, 0.5942], ["Sn", 0.574, 0.1362, 0.6347], ["O", 0.5711, 0.8567, 0.5025], ["Zr", 0.2322, 0.7063, 0.9147], ["O", 0.2498, 0.9271, 0.6339], ["O", 0.2066, 0.2988, 0.8799], ["O", 0.9256, 0.4469, 0.4664], ["Sn", 0.7663, 0.8502, 0.8263], ["Sn", 0.9, 0.3329, 0.8272], ["O", 0.3117, 0.0465, 0.5533], ["O", 0.2061, 0.0684, 0.9616], ["O", 0.8904, 0.7056, 0.9425], ["Sn", 0.4924, 0.834, 0.879], ["O", 0.3678, 0.739, 0.4858], ["O", 0.0981, 0.0235, 0.6934], ["O", 0.1116, 0.3222, 0.9486], ["O", 0.7257, 0.0851, 0.9475], ["O", 0.1673, 0.9605, 0.7659], ["O", 0.832, 0.6244, 0.5344], ["Sn", 0.4713, 0.3171, 0.714], ["O", 0.4479, 0.1575, 0.9548], ["O", 0.7466, 0.6988, 0.7918], ["Sn", 0.9987, 0.949, 0.7451], ["O", 0.3124, 0.2493, 0.7312], ["Sn", 0.7406, 0.9113, 0.6572], ["Sn", 0.8922, 0.7896, 0.5215], ["Sn", 0.6159, 0.2083, 0.8161], ["Sn", 0.3757, 0.5486, 0.8309], ["Sn", 0.3553, 0.0156, 0.9322], ["O", 0.0552, 0.4213, 0.8034], ["O", 0.1936, 0.1755, 0.4781], ["O", 0.5033, 0.2485, 0.8633], ["Sn", 0.0697, 0.3172, 0.5821], ["O", 0.7112, 0.1611, 0.8714], ["O", 0.5815, 0.3015, 0.6638], ["O", 0.6614, 0.6455, 0.4563], ["O", 0.8241, 0.9252, 0.8811], ["O", 0.6845, 0.2285, 0.5987], ["O", 0.5525, 0.7262, 0.7258], ["O", 0.3604, 0.9933, 0.7158], ["Sn", 0.9147, 0.4141, 0.7262], ["O", 0.5061, 0.4783, 0.7273], ["O", 0.3115, 0.6194, 0.7776], ["O", 0.4405, 0.8471, 0.574], ["O", 0.5878, 0.7951, 0.9325], ["O", 0.7712, 0.8943, 0.5468], ["O", 0.4764, 0.4344, 0.5765], ["O", 0.6352, 0.5511, 0.8928], ["Sn", 0.2376, 0.4236, 0.9212], ["Sn", 0.0432, 0.5866, 0.8409], ["O", 0.1355, 0.7082, 0.6305], ["Sn", 0.9697, 0.8478, 0.9106], ["O", 0.7895, 0.8139, 0.7046], ["O", 0.4103, 0.6117, 0.6594], ["O", 0.9547, 0.1751, 0.9473], ["Sn", 0.3331, 0.1834, 0.513], ["O", 0.8692, 0.8178, 0.4594], ["O", 0.5986, 0.6688, 0.554], ["Sn", 0.5839, 0.3633, 0.535], ["O", 0.5425, 0.5456, 0.814], ["O", 0.1204, 0.4423, 0.6272], ["O", 0.9533, 0.2684, 0.5383], ["O", 0.7074, 0.767, 0.6175], ["O", 0.9561, 0.2141, 0.8657], ["Sn", 0.7244, 0.6786, 0.9263], ["O", 0.0241, 0.0117, 0.8978], ["O", 0.983, 0.7592, 0.5745], ["O", 0.1935, 0.8308, 0.5391], ["O", 0.1202, 0.6251, 0.4619], ["O", 0.4057, 0.1339, 0.6376], ["O", 0.1957, 0.1925, 0.7995], ["O", 0.1958, 0.5517, 0.8711], ["O", 0.8744, 0.2861, 0.7678], ["O", 0.0496, 0.6668, 0.7886], ["O", 0.8715, 0.5362, 0.6242], ["O", 0.0637, 0.8072, 0.7144], ["O", 0.3673, 0.4045, 0.9737], ["Zr", 0.7016, 0.5523, 0.8327], ["Sn", 0.3509, 0.8891, 0.5243], ["O", 0.9723, 0.9568, 0.5069], ["O", 0.5065, 0.0069, 0.8985], ["O", 0.5953, 0.2491, 0.7517], ["Sn", 0.5125, 0.5021, 0.9367], ["Sn", 0.8735, 0.0716, 0.5496], ["O", 0.9022, 0.9087, 0.9724], ["Sn", 0.5356, 0.6735, 0.4949], ["Zr", 0.1283, 0.6466, 0.7361], ["Sn", 0.2264, 0.8968, 0.6956], ["O", 0.4917, 0.2174, 0.5335], ["O", 0.8657, 0.4026, 0.976], ["O", 0.2305, 0.4793, 0.7242], ["O", 0.4055, 0.0132, 0.4824], ["Sn", 0.5881, 0.1681, 0.9162], ["O", 0.652, 0.5768, 0.972], ["O", 0.6235, 0.9765, 0.6142], ["Sn", 0.6108, 0.8492, 0.5685], ["Zr", 0.1176, 0.1615, 0.9149], ["O", 0.3229, 0.8603, 0.9042]]}, "definitions": "The barrier for holes is the channel's valence edge less the insulator's, and that for electrons is the insulator's conduction edge less the channel's. By our own rule, the glass's valence edge passes over one filled level for every 20 anions, which in oxides usually puts it 0.2 to 0.7 eV under the highest, and with nitrogen can put it further. Its conduction edge passes over up to as many empty levels that are spread over fewer than ten atoms.", "notes_on_the_results": {"why_null": "Most of this design's stacks have no gap, so charge can cross their interfaces and pin the line-up. The mean barriers are left null, as are those of each stack with no gap."}, "run_times": ["r²SCAN and HSE06 on the channel's crystal in our DFT code (8 atoms): 41 s on 16 vCPUs (AMD EPYC).", "melt, quench and vibrations of the glass with PET-MAD, 6 runs (111 atoms): 1,731 to 2,697 s each on 4 vCPUs (AMD EPYC).", "r²SCAN relaxation of the glass in our DFT code, 6 runs (111 atoms): 116 to 517 s each on 16 vCPUs (AMD EPYC, Intel Xeon).", "levels of the glass in our DFT code, once with HSE06 and twice with dielectric-dependent PBE0, 6 runs (111 atoms): 345 to 764 s each on 16 vCPUs (AMD EPYC, Intel Xeon).", "melt and quench of the insulator on the channel with PET-MAD, 10 runs (238 atoms): 561 to 1,138 s each on 16 vCPUs (AMD EPYC, Intel Xeon).", "r²SCAN relaxation of the stack in our DFT code, 10 runs (238 atoms): 282 to 430 s each on 16 vCPUs (AMD EPYC, Intel Xeon)."]}